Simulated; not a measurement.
{"formula": "Cs2ZnGe3S8", "space_group": "P2_1/c", "property": "relaxed structure and ground state", "method": {"name": "r²SCAN", "program": "VASP 6.6.1", "in_general": "The crystal is relaxed with density functional theory in VASP, a plane-wave PAW code, using r²SCAN, a meta-GGA functional, with spin. DFT starts from a learned potential's guess (PET-MAD or PET-OMat) where that lies near the starting structure, and from the starting structure too where the guess goes far. A few collinear magnetic orders are tried wherever a moment survives, and the relaxation keeps the starting symmetry unless such an order lowers it. All this is at 0 K, for perfectly ordered crystals, without zero-point energy, spin–orbit coupling, a Hubbard U or long-range dispersion forces. VASP gives the energies, forces and stresses, and our own optimiser moves the atoms and the cell, with the stress corrected for the finite cutoff."}, "structure": {"cell": {"a": 7.317, "b": 17.078, "c": 15.474, "beta": 123.33}, "sites": [["Cs", "4e", 0.1639, 0.06, 0.392], ["Cs", "4e", 0.2271, 0.6505, 0.4494], ["Zn", "4e", 0.2026, 0.1467, 0.7364], ["Ge", "4e", 0.3089, 0.6483, 0.7726], ["Ge", "4e", 0.4702, 0.0206, 0.2021], ["Ge", "4e", 0.4793, 0.6839, 0.2089], ["S", "4e", 0.181, 0.6466, 0.8713], ["S", "4e", 0.1686, 0.5456, 0.6591], ["S", "4e", 0.1725, 0.7478, 0.1622], ["S", "4e", 0.321, 0.0329, 0.8399], ["S", "4e", 0.3162, 0.238, 0.3351], ["S", "4e", 0.3524, 0.139, 0.1267], ["S", "4e", 0.3615, 0.5648, 0.1331], ["S", "4e", 0.3344, 0.1487, 0.6294]], "relaxed_in": "r²SCAN", "starting_structure": "a calculated one from the Open Quantum Materials Database", "before_relaxation": {"space_group": "P2_1/c", "cell": {"a": 7.311, "b": 17.079, "c": 14.728, "beta": 116.02}, "sites": [["Cs", "4e", 0.1329, 0.0613, 0.3893], ["Cs", "4e", 0.2206, 0.6509, 0.4546], ["Zn", "4e", 0.2406, 0.1464, 0.743], ["Ge", "4e", 0.2767, 0.6491, 0.7772], ["Ge", "4e", 0.4628, 0.0204, 0.2021], ["Ge", "4e", 0.4766, 0.6847, 0.2061], ["S", "4e", 0.1095, 0.6475, 0.8701], ["S", "4e", 0.1696, 0.5441, 0.6673], ["S", "4e", 0.1764, 0.7418, 0.175], ["S", "4e", 0.3317, 0.0344, 0.8494], ["S", "4e", 0.3411, 0.2457, 0.3546], ["S", "4e", 0.3617, 0.1408, 0.1315], ["S", "4e", 0.3883, 0.5632, 0.1346], ["S", "4e", 0.3928, 0.149, 0.6312]]}}, "values": {"volume_Å3_per_atom": 28.85, "density_g_per_cm3": 3.31, "formation_energy_eV_per_atom": -0.86, "cohesive_energy_eV_per_atom": 3.56, "band_gap_eV": 2.54, "least_direct_gap_eV": 2.54, "magnetic_order": "none"}, "notes_on_the_results": {"notes": ["Relaxed Cs₂ZnGe₃S₈: space group P2_1/c, 56 atoms in the primitive cell, 28.85 Å³ per atom, 3.31 g/cm³", "Neighbours: Cs1 has 9 S at 3.51 to 4.05 Å [1 more S at 4.39 Å]. Cs2 has 10 S at 3.62 to 4.26 Å [1 more S at 4.55 Å]. Zn has 4 S (1 at 2.33, 2 at 2.35 and 1 at 2.36 Å) [ZnS₄ tetrahedron]. Ge1, Ge2 and Ge3 have 4 S at 2.16 to 2.29 Å [GeS₄ tetrahedron, angles 95 to 117°]. S1 has 1 Ge at 2.19 Å, 1 Zn at 2.35 Å (Ge–S–Zn 108°) and 2 Cs at 3.55 and 3.62 Å. S2 and S7 have 2 Ge at 2.23 to 2.29 Å (84 to 102° apart) and 3 Cs at 3.65 to 4.13 Å. S3 and S6 have 2 Ge at 2.23 to 2.28 Å (85 to 101° apart) and 2 Cs at 3.73 to 3.93 Å. S4 has 1 Ge at 2.16 Å, 1 Zn at 2.36 Å (Ge–S–Zn 102°) and 3 Cs (1 at 3.71, 1 at 3.74 and 1 at 3.80 Å). S5 has 1 Ge at 2.16 Å, 1 Zn at 2.35 Å (Ge–S–Zn 102°) and 3 Cs (1 at 3.51, 1 at 3.70 and 1 at 4.26 Å). S8 has 1 Ge at 2.18 Å, 1 Zn at 2.33 Å (Ge–S–Zn 108°) and 1 Cs at 3.51 Å. The shortest Ge–Ge distance is 3.04 Å and Zn–Ge 3.51 Å.", "DFT ends in this structure both from the starting structure and from a learned potential's guess.", "Formation energy: −0.860 eV per atom, from bcc Cs (space group Im-3m), hcp Zn (space group P6_3/mmc), Ge (space group Fd-3m) and orthorhombic S₈ (space group Fddd).", "Magnetism: no moments survive from a start with parallel spins.", "Band gap (r²SCAN): 2.54 eV, direct, at Γ."]}, "run_times": {"this_calculation": ["The learned potential PET-MAD, first guess at the structure, which DFT may not use (56 atoms): 15 s on 4 vCPUs (Intel Xeon).", "VASP, r²SCAN single point, 3 runs (56 atoms): from 16 min (4 k-points, spin-polarised, light settings) to 43 min (20 k-points) on 16 vCPUs, summing to 75 min.", "The learned potential PET-OMat, finite-difference Hessian to precondition DFT's relaxation, 4 runs (56 atoms): 17 to 19 s each on 4 vCPUs, summing to 74 s.", "VASP, r²SCAN relaxation, 2 runs (56 atoms, 4 k-points): 41 min (3 steps) and 81 min (12 steps) on 32 vCPUs (AMD EPYC).", "VASP, r²SCAN relaxation, 2 runs (56 atoms, 3 k-points): 26 min (3 steps) and 2.0 h (13 steps) on 16 vCPUs (Intel Xeon).", "VASP, r²SCAN single point with band energies (56 atoms, 8 k-points, bands at 48 k-points): 86 min on 16 vCPUs (Intel Xeon).", "Together these used 148 vCPU-hours."]}}